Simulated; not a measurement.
{"formula": "Nb14VW", "space_group": "P4/mmm", "property": "relaxed structure and formation energy", "method": {"name": "r²SCAN", "program": "dft", "known_error": "On magnetic metals in our tests, it missed measured formation enthalpies by 0.08 eV per atom and volumes by 2% on average. Its competing phases and elements may have used any of our builds. Put on one zero, their energies agreed within 0.13 meV per atom in nine of ten, but about one magnetic run in fifty ended in another state."}, "notes": ["A learned potential took the relaxation's first steps, and DFT finished it. No distortion of lower symmetry was looked for, except any that an order of spins or orbitals brings, so the crystal may be unstable against one.", "The values with spin–orbit coupling rest on a further run, with no atom moved and the spins started along c. All the others leave it out.", "The hull is built from a list of measured and predicted phases of these elements, in the same method. Most of those were relaxed by a learned potential and then loosely by DFT, which in a few left the potential's cell as it was.", "In our tests the cohesive energies of 22 transition metals missed by 0.4 eV per atom on average, and a compound carries its elements' errors in proportion.", "The states at the Fermi level are averaged over about 0.1 eV.", "A label such as Nb1 counts that element's sites, in the structure's order.", "The formation energy is relative to bcc Nb, bcc V and bcc W.", "Our list of phases has no other structure of this formula, so none was compared.", "r²SCAN can give a metal moments that are too large, or that the real one lacks, and can choose the wrong order."], "structure": {"cell": {"a": 6.555, "c": 6.576}, "sites": [["Nb", "1a", 0, 0, 0], ["Nb", "1c", 0.5, 0.5, 0], ["Nb", "2e", 0, 0.5, 0.5], ["Nb", "2f", 0, 0.5, 0], ["Nb", "8r", 0.251, 0.251, 0.2538], ["V", "1b", 0, 0, 0.5], ["W", "1d", 0.5, 0.5, 0.5]], "relaxed_in": "r²SCAN", "before_relaxation": {"source": "a calculated one from the Alexandria database", "space_group": "P4/mmm", "cell": {"a": 6.581, "c": 6.59}, "sites": [["Nb", "1a", 0, 0, 0], ["Nb", "1c", 0.5, 0.5, 0], ["Nb", "2e", 0, 0.5, 0.5], ["Nb", "2f", 0, 0.5, 0], ["Nb", "8r", 0.2497, 0.2497, 0.2545], ["V", "1b", 0, 0, 0.5], ["W", "1d", 0.5, 0.5, 0.5]]}}, "values": {"formation_energy_eV_per_atom": 0.003, "energy_above_hull_meV_per_atom": 19, "cohesive_energy_eV_per_atom": 6.41, "band_gap_eV": 0.0, "states_at_fermi_level_per_eV_per_atom": 1.14, "unenhanced_sommerfeld_coefficient_mJ_per_K2_per_mol_of_atoms": 2.69, "density_g_per_cm3": 9.02, "volume_Å3_per_atom": 17.66, "magnetic_order": "antiferromagnetic", "kind_of_order_is_decided_in_this_method": true, "net_moment_μB_per_formula_unit": 0.0, "formation_energy_with_spin_orbit_eV_per_atom": 0.005, "band_gap_with_spin_orbit_eV": 0.0, "states_at_fermi_level_with_spin_orbit_per_eV_per_atom": 1.15, "dimensions_of_bonding": 3, "is_polar": false, "nearest_neighbours_Å": {"Nb–W": 2.82, "Nb–Nb": 2.83, "Nb–V": 2.83}, "neighbours": {"Nb1": "12 Nb (8 at 2.86 and 4 at 3.28 Å) and 2 V at 3.29 Å", "Nb2": "12 Nb (8 at 2.85 and 4 at 3.28 Å) and 2 W at 3.29 Å", "Nb3": "10 Nb (8 at 2.83 and 2 at 3.29 Å), 2 V at 3.28 Å and 2 W at 3.28 Å", "Nb4": "14 Nb (8 at 2.86, 4 at 3.28 and 2 at 3.29 Å)", "Nb5": "1 W at 2.82 Å, 12 Nb (6 at 2.83 to 2.86 and 6 at 3.24 to 3.34 Å) and 1 V at 2.83 Å", "V": "14 Nb (8 at 2.83, 4 at 3.28 and 2 at 3.29 Å)", "W": "14 Nb (8 at 2.82, 4 at 3.28 and 2 at 3.29 Å)"}, "lowest_mixture_of_other_formulas": [{"formula": "Nb", "share_of_atoms": 0.792}, {"formula": "Nb2V3W", "space_group": "R-3m", "share_of_atoms": 0.125, "formation_energy_eV_per_atom": -0.089, "structure_is_from": "Alexandria"}, {"formula": "NbW", "space_group": "Fd-3m", "share_of_atoms": 0.083, "formation_energy_eV_per_atom": -0.058, "structure_is_from": "OQMD"}], "energy_above_that_mixture_meV_per_atom": 19}, "notes_on_the_results": {"notes": ["The relaxed crystal is itself among the listed phases, one from Alexandria."]}, "run_times": {"relaxation_and_ground_state": ["The learned potential PET-OMat, first guess at the structure, which DFT may not use (16 atoms): 7 s on 4 vCPUs (AMD EPYC).", "r²SCAN single point, 4 runs (16 atoms): from 12 s (108 k-points, light settings) to 36 s (36 k-points, spin-polarised) on 4 vCPUs (Intel Xeon), summing to 1.8 min.", "r²SCAN single point, 7 runs (spin-polarised): from 15 s (32 atoms, 4×4×4 k-mesh, light settings) to 75 s (32 atoms, 7×7×7 k-mesh) on 16 vCPUs, summing to 3.9 min.", "r²SCAN relaxation, 3 runs (spin-polarised): from 19 s (16 atoms, 128 k-points, 5 steps) to 1.9 min (32 atoms, 7×7×7 k-mesh, 4 steps) on 16 vCPUs, summing to 2.6 min.", "r²SCAN single point with band energies (32 atoms, 7×7×7 k-mesh, bands at 59 k-points, spin-polarised): 2.3 min on 16 vCPUs (Intel Xeon).", "r²SCAN single point with density of states (32 atoms, 75 k-points, 600-point k-mesh for the density of states, spin-polarised): 69 s on 16 vCPUs (Intel Xeon).", "r²SCAN+SOC single point with density of states (32 atoms, 75 k-points, 600-point k-mesh for the density of states): 4.0 min on 16 vCPUs (Intel Xeon).", "Together these used 3.9 vCPU-hours."]}}